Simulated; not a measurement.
{"formula": "KCe2InBr8", "space_group": "P2/m", "property": "magnetic ground state among collinear orders", "method": {"name": "r²SCAN+U (U = 1 eV on Ce)", "program": "dft", "known_error": "On oxides and halides of Ce and uranium we have tested it on only two measured magnets, which are too few to give its error."}, "notes": ["The moments are spins alone, and a site's is that within a sphere whose radius is about 0.4 of its atom's shortest bond.", "In our tests on UO₂, CeO₂ and CeF₃, the gap in r²SCAN+U was about 1 to 3 eV too narrow (against the measured gaps in Chen and Kaltsoyannis, J. Phys. Chem. C 126, 11426, 2022; Lukens et al., Chemical Science, 2023; and Itoh et al., Journal of Luminescence, 2009)."], "caution": "Some of these results are doubtful; see the notes after them.", "values": {"magnetic_order": "antiferromagnetic", "kind_of_order_is_decided_in_this_method": false, "net_moment_μB_per_formula_unit": 0.0, "site_moments_μB": {"Ce": [1.01, -1.01]}, "list_of_orders": [{"order": "spins opposed in all of the Ce–Ce pairs at 4.53 Å, all at 7.11 Å and all at 7.42 Å", "energy_meV_per_magnetic_atom": -0.2}, {"order": "the ground state's order (spins opposed in all of the Ce–Ce pairs at 4.53 Å, none at 7.11 Å and none at 7.42 Å)", "energy_meV_per_magnetic_atom": -0.2}, {"order": "spins opposed in all of the Ce–Ce pairs at 4.53 Å, all at 7.11 Å and none at 7.42 Å", "energy_meV_per_magnetic_atom": -0.2}, {"order": "spins opposed in all of the Ce–Ce pairs at 4.53 Å, none at 7.11 Å and all at 7.42 Å", "energy_meV_per_magnetic_atom": -0.2}, {"order": "parallel spins", "energy_meV_per_magnetic_atom": 0}]}, "structure": {"cell": {"a": 7.106, "b": 9.066, "c": 7.423, "beta": 92.43}, "sites": [["K", "1a", 0, 0, 0], ["Ce", "2l", 0.5, 0.2504, 0.5], ["In", "1b", 0, 0.5, 0], ["Br", "2m", 0.2722, 0, 0.635], ["Br", "2n", 0.271, 0.5, 0.6332], ["Br", "4o", 0.2737, 0.2505, 0.1724]], "relaxed_in": "r²SCAN+U (U = 1 eV on Ce)", "starting_structure": "a calculated one from the Alexandria database"}, "ground_state": {"method": "r²SCAN+U", "program": "dft", "energy_above_hull_meV_per_atom": 64}, "notes_on_the_results": {"notes": ["By their coarse meshes of k-points, the list's energies can be several meV off.", "The lowest orders that were compared lie within 1 meV per magnetic atom of each other, so in this method the crystal would order only below about 10 K, if at all, unless other pairs of spins couple more strongly.", "The magnetic order is undecided, since the lowest states are too close to rank with confidence. One of them has a net moment of 2.0 μB per formula unit, and the values are for another. Spins are opposed in all of the Ce–Ce pairs at 4.53 Å. The spins form alternating (010) layers, 4.5 Å apart.", "This is the lowest state found from 17 collinear starts. The list's distances and energies, per Ce, are from rougher runs with fewer k-points, on the structure relaxed from parallel spins. With the full k-points, and relaxed only where that promised a gain, this state lies 0.2 meV per Ce below parallel spins. Relaxing this order promised next to no gain, so its structure is the one to which the parallel start relaxed. The gap depends on the order: in r²SCAN+U and on the same k-points, another state, with a net moment of 2.0 μB per formula unit, has a gap that is 0.05 eV narrower. The list leaves out further states, from −0.1 up.", "The electrons with a U may settle in several states, and this is the lowest that a search found in this cell. The moment on Ce is the spin alone, without the orbital moment, which opposes the spin and is usually larger. A run that starts from free atoms' orbitals, with high parallel spins, ends instead in another insulating state. That lies 30 meV per atom above the lowest state that a search of the orbitals finds, with both on a starting guess that a learned potential had relaxed and DFT hadn't."]}}